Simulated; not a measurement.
{"formula": "C11H12O5N2", "space_group": "P1", "property": "effective masses", "method": {"name": "r²SCAN+rVV10 without spin–orbit coupling or phonons, as the bare bands' conductivity masses, averaged over each edge's carriers at 300 K", "program": "The DFT code and BoltzTraP2 26.3.1"}, "notes": ["A carrier's mass is the harmonic mean over directions.", "The distance to the next band is the least at one k-point, among the states within 0.1 eV of the edge.", "A density-of-states mass gives the effective density of states at 300 K, and can lie under the conductivity mass where a band isn't parabolic.", "Values are capped at 50 mₑ. A heavier mass is only rough, and the interpolation's noise can make it far too light.", "Coordinates of k are in the reciprocal axes of the conventional cell.", "The remaining notes are on the crystal's structure and ground state.", "In a crystal of molecules, the gap in r²SCAN+rVV10 was typically 35 to 45% narrower than by G₀W₀ in our tests."], "structure": {"cell": {"a": 4.817, "b": 6.034, "c": 9.695, "alpha": 99.78, "beta": 100.5, "gamma": 89.76}, "sites": [["C", "1a", 0, 0, 0], ["C", "1a", 0.0086, 0.8931, 0.4697], ["C", "1a", 0.0332, 0.8547, 0.2182], ["C", "1a", 0.1265, 0.0036, 0.1406], ["C", "1a", 0.1791, 0.9349, 0.6172], ["C", "1a", 0.4535, 0.5223, 0.9334], ["C", "1a", 0.5161, 0.4119, 0.5552], ["C", "1a", 0.5871, 0.4037, 0.7104], ["C", "1a", 0.6842, 0.693, 1.0082], ["C", "1a", 0.7794, 0.8483, 0.9351], ["C", "1a", 0.8165, 0.698, 0.1501], ["H", "1a", 0.067, 0.1197, 0.9404], ["H", "1a", 0.1057, 0.0893, 0.6744], ["H", "1a", 0.1358, 0.7978, 0.6714], ["H", "1a", 0.2906, 0.1275, 0.1936], ["H", "1a", 0.2527, 0.566, 0.966], ["H", "1a", 0.3704, 0.8958, 0.3878], ["H", "1a", 0.2885, 0.4064, 0.5171], ["H", "1a", 0.4051, 0.9467, 0.6181], ["H", "1a", 0.5083, 0.3545, 0.9553], ["H", "1a", 0.5987, 0.5708, 0.5364], ["H", "1a", 0.6167, 0.2753, 0.496], ["H", "1a", 0.6812, 0.8498, 0.8256], ["O", "1a", 0.3998, 0.5164, 0.7824], ["O", "1a", 0.4801, 0.4764, 0.2056], ["O", "1a", 0.748, 0.8777, 0.4478], ["O", "1a", 0.7879, 0.3126, 0.7695], ["O", "1a", 0.9162, 0.4387, 0.3013], ["N", "1a", 0.1561, 0.8751, 0.3626], ["N", "1a", 0.7329, 0.5269, 0.2258]], "relaxed_in": "r²SCAN+rVV10", "starting_structure": "a measured one from the Crystallography Open Database"}, "values": {"electron_mass_mₑ": 15, "electron_masses_by_direction_mₑ": {"along b": 5.3, "at 2° from a": "over 50", "at 2° from the normal to the ab plane": "over 50"}, "electron_density_of_states_mass_mₑ": 15, "effective_density_of_conduction_states_at_300_K_per_cm3": 1.5e+21, "conduction_bottom_at": "zone-boundary point k = (0, 0.5, −0.5)", "distance_to_the_next_conduction_band_eV": 1.59, "hole_mass_mₑ": 9.8, "hole_masses_by_direction_mₑ": {"at 9° from the normal to the ab plane": 6.0, "at 6° from b": 12, "at 6° from the normal to the bc plane": 17}, "hole_density_of_states_mass_mₑ": 8.4, "effective_density_of_valence_states_at_300_K_per_cm3": 6.1e+20, "valence_top_at": "zone-boundary point k = (0.5, −0.5, 0)", "distance_to_the_next_valence_band_eV": 0.2}, "ground_state": {"method": "r²SCAN+rVV10", "program": "dft", "energy_above_hull_meV_per_atom": 306, "magnetic_order": "none"}, "notes_on_the_results": {"notes": ["Electrons, whose edge lies at the zone-boundary point k = (0, 0.5, −0.5): 5.29 mₑ along b, 110 at 2° from a and 370 at 2° from the normal to the ab plane, with a harmonic mean of 14.9. Their density-of-states mass, with all bands and valleys, is 15.1 mₑ. At the edge's own wavevector, the next band lies 1.65 eV higher. Among the states within 0.1 eV of the edge, that vertical distance falls to about 1.59 eV.", "The remaining notes are on the crystal's structure and ground state.", "Its volume ends 5% smaller than in the measured structure from which it began. The calculation leaves out thermal and zero-point expansion."], "on_the_method": {"known_error": "We have no test on crystals of molecules or on bands as narrow as its electrons' and holes', whose masses depend strongly on the functional, and whose real carriers often hop as small polarons."}}, "run_times": {"this_property": ["r²SCAN+rVV10 single point with band energies, 5 runs (30 atoms, 36 k-points): from 5 s (bands at 1 k-point) to 31 s (bands at 320 k-points) on 16 vCPUs, summing to 87 s.", "BoltzTraP2, band interpolation and Boltzmann transport (30 atoms, 3 bands, 367 irreducible k-points): 3 s on 4 vCPUs (Intel Xeon).", "Together these used 23 vCPU-minutes."]}}